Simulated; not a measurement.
{"formula": "Zr2Sn3", "space_group": "C2/m", "property": "electric field gradients and quadrupole couplings", "method": {"name": "r²SCAN", "program": "dft", "known_error": "In our tests on 74 crystals, 83 quadrupole couplings of various elements lay typically 10% from the measured ones, and within 25% four times in five, though small ones can be far off."}, "notes": ["The gradients are for atoms at rest. Vzz is the tensor's principal value of largest size. A coupling is the size of eQVzz/h, for the isotope's tabulated quadrupole moment Q (Stone, IAEA, INDC(NDS)-0833, 2021). A site's number counts its element's sites in the structure's order.", "Spin–orbit coupling is left out, which can move the gradients at and beside Sn. In our tests it moved some heavy elements' by next to nothing, and Bi's in Bi₂Se₃ by over half."], "caution": "Some of these results are doubtful; see the notes after them.", "values": {"sites": {"Zr": {"Vzz_1e21_V_per_m2": -4.73, "asymmetry": 0.31, "Vzz_axis": "towards a neighbouring Sn", "isotope": "91Zr", "quadrupole_coupling_size_MHz": 20.1, "highest_NQR_line_MHz": 5.93}, "Sn1": {"Vzz_1e21_V_per_m2": 34.7, "asymmetry": 0.0}, "Sn2": {"Vzz_1e21_V_per_m2": 12.0, "asymmetry": 0.18}}}, "structure": {"cell": {"a": 10.481, "b": 4.164, "c": 7.056, "beta": 131.51}, "sites": [["Zr", "4i", 0.4238, 0, 0.6486], ["Sn", "2a", 0, 0, 0], ["Sn", "4i", 0.1859, 0, 0.7564]], "relaxed_in": "r²SCAN", "starting_structure": "a calculated one from the Alexandria database"}, "ground_state": {"method": "r²SCAN", "program": "dft", "energy_above_hull_meV_per_atom": 99, "magnetic_order": "none"}, "notes_on_the_results": {"notes": ["At Sn1 and Sn2, a coarser mesh of k-points may change the gradient by up to a quarter, or by 0.04 × 10²¹ V/m² where it is small.", "The remaining notes are on the crystal's structure and ground state.", "Another structure of this formula, one built by analogy with a form of Ti₂Sn₃, in space group Cmce, lies 43 meV per atom below the crystal."]}, "run_times": {"this_property": ["r²SCAN single point with electric field gradients, 2 runs (5 atoms): 9 s (1,728 k-points) and 31 s (3,456 k-points) on 16 vCPUs (Intel Xeon)."]}}